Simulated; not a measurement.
{"formula": "SrCaMnWO6", "space_group": "F-43m", "property": "altermagnetism and spin splitting", "method": {"name": "r²SCAN+U (U = 1.7 eV on Mn and 3 eV on W)", "program": "dft", "known_error": "Its classing of a given order agreed with a second analysis for all 137 antiferromagnets in our tests, so it is as sure as the calculated order and structure."}, "notes": ["In the calculated order, spins are opposed in half of the Mn–Mn pairs at 5.66 Å and in all at 8.00 Å. The real crystal's pattern can be another.", "The values leave out spin–orbit coupling.", "The remaining notes are on the crystal's structure and ground state.", "In our tests on oxides of divalent Mn or Ni, the gap in r²SCAN with a U was mostly too narrow, by up to 1.8 eV.", "r²SCAN+U can choose the wrong magnetic order, or give one to a crystal that really has none."], "structure": {"cell": {"a": 8.003}, "sites": [["Sr", "4a", 0, 0, 0], ["Ca", "4b", 0.5, 0.5, 0.5], ["Mn", "4c", 0.25, 0.25, 0.25], ["W", "4d", 0.75, 0.75, 0.75], ["O", "24g", 0.5117, 0.25, 0.25]], "relaxed_in": "r²SCAN+U (U = 1.7 eV on Mn and 3 eV on W)", "starting_structure": "a calculated one from the Materials Project"}, "values": {"is_altermagnet": false, "largest_spin_moment_within_a_sphere_μB": 4.13}, "ground_state": {"method": "r²SCAN+U", "program": "dft", "energy_above_hull_meV_per_atom": 95, "magnetic_order": "antiferromagnetic"}, "notes_on_the_results": {"notes": ["It isn't an altermagnet, since a translation takes one spin's atoms to the other's, which makes the two spins' bands the same at every k-point. None of the orders that were searched is one."]}}